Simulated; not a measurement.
{"formula": "SrS", "space_group": "Fm-3m", "property": "point defect", "of": {"defect": "interstitial Li"}, "method": {"name": "r²SCAN+rVV10 supercell at one k-point, searched from several starting structures in PBEsol, corrected for its size, and set against HSE06's band edges", "program": "VASP 6.6.1, with our DFT code for the band edges and the permittivity, and pydefect 0.10.1 for the correction", "known_error": "This sort of defect wasn't checked systematically, but donors' levels deeper than 0.1 eV were 0.4 eV from measured ones on average, and anion vacancies' 0.6 eV; formation energies were 0.5 eV off for Schottky and Frenkel pairs, nearly all in halides, and a like calculation of neutral oxygen vacancies was 0.8 eV off."}, "notes": ["Charges from +1 to −1 were calculated, in a supercell of 54 atoms whose images lie 12.8 Å apart. There, at one mean-value k-point, away from Γ, VASP relaxed four defect structures with PBEsol, and then, with r²SCAN+rVV10, the best at each charge that the defect held. A relaxation stops, often at its first step in the second functional, once it is predicted to gain under 4 meV more in the first or 8 meV in the second, and that gain is counted. One that runs out of steps may have up to 50 meV left. The size correction (after Kumagai and Oba) uses a static permittivity of 10.2.", "Only its likeliest places were calculated, so a lower one may have been missed. Only the nearest neighbours are listed, so longer bonds may be left out. HSE06 often makes so wide a gap too narrow, by a few tenths of an eV or, in the widest, by over 2 eV, so levels may lie further from one edge or both than is given, and one just inside the true gap may be missed. The edges' error also passes into the formation energies of charged states, and of those with a shallow or localised carrier.", "The remaining notes are on the crystal's structure and ground state.", "The gap in r²SCAN+rVV10 is typically 20 to 30% too narrow, by our tests."], "values": {"host_band_gap_eV": 3.45, "stable_charges": [1, 0], "transition_levels": [{"charges": "+1/0", "above_valence_band_eV": 3.39, "below_conduction_band_eV": 0.05, "kind": "shallow donor"}], "formation_energy_with_fermi_level_at_valence_band_top_eV": {"+1": -2.1, "0": 1.29}, "formation_energy_with_fermi_level_in_mid_gap_eV": -0.38, "growth_for_these_energies": {"favours_the_defect": "most", "chemical_potentials_from_elements_at_0_K_eV": {"Li": 0.0}, "in_equilibrium_with": ["elemental Li"]}}, "structure": {"cell": {"a": 6.016}, "sites": [["Sr", "4a", 0, 0, 0], ["S", "4b", 0.5, 0.5, 0.5]], "relaxed_in": "r²SCAN+rVV10", "starting_structure": "a measured one from the Crystallography Open Database"}, "ground_state": {"method": "r²SCAN+rVV10", "program": "our DFT code", "energy_above_hull_meV_per_atom": 0, "magnetic_order": "none"}, "notes_on_the_results": {"notes": ["Aligned by the mean electrostatic potential, HSE06's valence-band top lies 0.40 eV below r²SCAN+rVV10's, and its conduction-band bottom 0.22 eV above r²SCAN+rVV10's, whose gap is 2.82 eV with the supercell's settings. Unless it is said below, a deep level stays put while those edges move, so its depth changes by that edge's shift.", "The level (+1/0) is shallow: no deeper state of its electron was found by a search that began in PBEsol, and a hydrogen-like model with a calculated band mass of 0.41 free-electron masses binds it by roughly 0.053 eV.", "At a charge of +1, it has 4 S at 2.44 to 2.48 Å and 4 Sr at 2.83 Å.", "With the Fermi level less than 2.10 eV above the valence-band top its energy is below zero, so it would form until it had pushed the Fermi level back."]}, "run_times": {"this_property": ["Our DFT code, r²SCAN single point, 2 runs (2 atoms): 4 s (9×9×9 k-mesh) and 6 s (6×6×6 k-mesh) on 4 vCPUs (AMD EPYC).", "Our DFT code, r²SCAN single point with band energies, 3 runs (2 atoms): from 4 s (6×6×6 k-mesh, bands at 46 k-points) to 4 s (7×7×7 k-mesh, bands at 4 k-points) on 4 vCPUs (AMD EPYC), summing to 12 s.", "Our DFT code, HSE06 single point (2 atoms, 6×6×6 k-mesh): 4 s on 16 vCPUs (AMD EPYC).", "Our DFT code, r²SCAN DFPT Γ-point phonons, permittivity and Born charges with their ground state (2 atoms, 6×6×6 k-mesh, further k-points of its own for the field's response): 7 s on 4 vCPUs (AMD EPYC).", "pydefect, finite-size charge corrections, 4 runs: 2 s each on 4 vCPUs (AMD EPYC), summing to 8 s.", "Its runs, timed or not, include those on the perfect crystal, and any on an element, but not those behind its hull of competing phases."]}}